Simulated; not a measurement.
{"formula": "Y2Zn12Al5", "space_group": "R-3m", "property": "orbital make-up of the electronic states", "method": {"name": "r²SCAN, with Löwdin's projections of the states", "program": "our DFT code", "known_error": "In our tests on 61 crystals, our DFT code and VASP agreed within 0.05 eV on a centre and 1 point on a share nine times in ten, but another choice of orbitals often changes a share by 10 to 60% of itself, and typically moves a centre by 0.1 eV, or by 0.3 for an early metal's d and 0.7 for a metal's p."}, "notes": ["Our DFT code projects the states on free atoms' orbitals, made orthogonal by Löwdin's method, and our own script averages over energy, so counts and shares are approximate.", "A shell's centre is the mean energy of the middle 80% of its filled states, over all its element's atoms, and its marks are the means around their 10% and 90% points. Its count includes its share of the bonds, so a formally empty shell has one too.", "In our tests against measurement (in arXiv:1505.05245 and arXiv:2007.11150), r²SCAN put the d states of Zn and Cd 1.6 to 3.2 eV too high.", "Energies are from the Fermi level, and states are counted down to −17 eV. A shell may have gaps between its marks, so its centre is a mean and needn't be a level. Weight in a distant band can pull a mark far out, and the centre too.", "Densities of states are of both spins, and are converged to about 5%, except beside narrow peaks and in dips. Those at the Fermi level are averaged over about 0.1 eV, so beside a steep edge they take in its tail.", "The d shell of Y is wide enough to take in part of the neighbours' states, so its weight in the filled states and at the Fermi level can be too high."], "caution": "Some of these results are doubtful; see the notes after them.", "values": {"filled_shells": {"Y 4d": {"electrons_per_atom": 2.8, "centre_eV": -2.57, "lower_mark_eV": -6.9, "upper_mark_eV": -0.5}, "Zn 3d": {"electrons_per_atom": 9.9, "centre_eV": -8.2, "lower_mark_eV": -8.7, "upper_mark_eV": -7.7}, "Al 3p": {"electrons_per_atom": 3.0, "centre_eV": -4.62, "lower_mark_eV": -9.0, "upper_mark_eV": -1.3}}, "states_at_the_fermi_level_per_eV_per_atom": 0.33, "mean_states_per_eV_per_atom_in_ranges_from_the_fermi_level": {"−1.5 to 0 eV": 0.23, "−0.3 to 0 eV": 0.29, "0 to 0.3 eV": 0.27, "0 to 1.5 eV": 0.41}, "shares_at_the_fermi_level_percent": {"Y 4d": 22, "Al 3p": 20, "Zn 3d": 2, "the rest": 56}, "states_at_the_fermi_level_per_eV_per_atom_of_its_element": {"Y 4d": 0.69, "Zn 3d": 0.012, "Al 3p": 0.25}}, "structure": {"cell": {"a": 8.973, "c": 13.142}, "sites": [["Y", "6c", 0, 0, 0.334], ["Zn", "18f", 0.2989, 0, 0], ["Zn", "18h", 0.1613, 0.8387, 0.4855], ["Al", "6c", 0, 0, 0.0994], ["Al", "9d", 0.5, 0, 0.5]], "relaxed_in": "r²SCAN", "starting_structure": "a calculated one from the Alexandria database"}, "ground_state": {"method": "r²SCAN", "program": "our DFT code", "energy_above_hull_meV_per_atom": 49, "magnetic_order": "none"}, "notes_on_the_results": {"notes": ["Within 1.5 eV of the Fermi level the density of states, per eV and atom and averaged over about 0.1 eV, is highest (0.50) at +0.85 eV. Within 1.5 eV of the Fermi level it is lowest (0.17) at −0.65 eV.", "The rest of the states lies in shells that aren't named, such as most elements' outer s, or in no orbital, as between the atoms. At the Fermi level it is so large that the named shells are a poor description. Most metals' empty p shells aren't projected on, so their neighbours' counts and shares take in part of that weight."]}, "run_times": {"this_property": ["Our DFT code, r²SCAN single point with density of states (19 atoms, 6×6×6 k-mesh, 10×10×10 k-mesh for the density of states): 20 s on 16 vCPUs (AMD EPYC)."]}}